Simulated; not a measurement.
{"reaction": "AlH2(NiPr2) → AlH2(NHiPr) + propene", "what": "Loss of an alkene from NiPr2 in (diisopropylamido)dihydridoaluminium, in the gas", "ligands": {"NiPr2": "diisopropylamido", "NHiPr": "isopropylamido"}, "about": "Each species is calculated as one uncharged molecule in vacuum, in its lowest form found, whatever its form in a real solid, liquid or vapour. Molecules are chosen to fill series, and some have never been made.", "series": ["Loss of an alkene from NiPr2 in MH2(NiPr2), in the gas", "Loss of an alkene from X in AlH2X, in the gas", "Loss of an alkene from NiPr2 in Al(NiPr2)Z2, in the gas"], "method": {"program": "The DFT code, in Gaussian basis sets, with all electrons and scalar relativity (X2C).", "structures": "Shapes, conformers and spins were searched with the learned potential OrbMol-v2. The lowest few of each spin were then relaxed in PBE0-D3(BJ), which also gave the harmonic vibrations. That used x2c-TZVPPall on C and H, and the energies' basis on other atoms.", "energies": "Single points on those structures, each with a search for lower electronic states, in x2c-TZVPPall (quadruple zeta from K on) with added diffuse functions, and with no counterpoise correction. Open shells are unrestricted, and so is a singlet where that lowers it. Each species has the spin that is lowest in ωB97M-V, which is the main method. ωB97M(2) is a double hybrid.", "CCSD(T)": "On restricted Hartree–Fock orbitals, in x2c-TZVPPall, plus MP2's change on going to x2c-QZVPPall with added diffuse functions. Hf to Hg instead have cc-pwCVTZ-PP and cc-pwCVQZ-PP, with core potentials. The valence is correlated, with any shells just under it, and the rest is frozen. It isn't extrapolated to a complete basis.", "thermal_terms": "An ideal gas at 1 bar, of rigid rotors with PBE0-D3(BJ)'s unscaled harmonic vibrations. The entropy of modes under about 100 cm⁻¹ is damped by Grimme's formula. Only one conformer counts, so entropies and free energies of floppy molecules are rough. All the methods share these terms, and the spin–orbit shift.", "charges_and_bond_orders": "Intrinsic charges and spin populations come from the DFT code's own form of intrinsic atomic orbitals, and bond orders are Wiberg–Mayer indices in similar orbitals.", "spin_orbit_coupling": "Only degenerate radicals' first-order lowering is counted, from their PBE0 orbitals, or for a free atom from the DFT code's built-in PBE atom."}, "check_against_measurements": "This kind of step is unchecked, as the check had no such case. On 16 measured enthalpies of reductive elimination (of H2, CH4, SiH4 or a halogen, mostly from groups 13 and 14), ωB97M-V is off by a mean of 11 kJ/mol (3.7%), and passes the marks that were set beforehand.", "check_of_the_search": "Of 139 random reactions that were searched again, with 2.5 times the effort and other random starts, 0 of 263 species and 2 of 32 saddles came out over 4 kJ/mol lower. The largest fall in a barrier was 41 kJ/mol (13%). The reaction enthalpies moved by a mean of 0.1 kJ/mol (0.04%). That leaves out 1 whose repeat hadn't ended.", "products_less_reactants": {"enthalpy_at_298_K_kJ_per_mol": {"ωB97M-V": 59.8, "PBE0-D3(BJ)": 68.5, "r²SCAN-D4": 59.7, "ωB97M(2)": 61.7, "CCSD(T)": 58.2}, "agreement": "The 5 values agree on its sign. They span 10 kJ/mol, or 17% of ωB97M-V's.", "its_parts_kJ_per_mol": {"ωB97M-V electronic energy": 69.8, "spin–orbit shift": 0.0, "PBE0-D3(BJ) zero-point energy": -12.9, "heating to 298 K": 2.9}, "PBE0-D3(BJ)_entropy_at_298_K_J_per_mol_K": 190, "ωB97M-V_Gibbs_energy_at_1_bar_kJ_per_mol": {"298 K": 3, "500 K": -36, "700 K": -74}, "D3(BJ)_dispersion's_part_of_PBE0's_value_kJ_per_mol": 19.0}, "barrier": {"path": "One step, in the reactant's spin, in which a hydrogen moves from the alkyl group's second carbon to the ligand's donor atom, whose bond to that group breaks. No other mechanism was searched, and one may be faster.", "search": "It's the lowest found in 32 tries with the learned potential OrbMol-v2, refined in PBE0-D3(BJ). Only the potential's own saddle, which lies close by, was followed downhill to both sides.", "check_against_measurements": "This kind of step is unchecked, as the check had no such case. A check on 9 measured activation energies (of β-hydride elimination from alkyls of B, Al and Ga, and of the decay of SiH4, Si2H6 and GeH4) missed its marks, as only 5 gave a saddle in PBE0. With ωB97M-V added for such saddles, 9 of the same cases give one, and ωB97M-V is off by a mean of 10 kJ/mol (6.3%), and most on Si2H6, whose saddle lies under its products. Its changes between like molecules are 83% off, and too few are clear for a verdict.", "from_the_separate_reactants_to_the_saddle_without_tunnelling": {"enthalpy_at_298_K_kJ_per_mol": {"ωB97M-V": 290.2, "PBE0-D3(BJ)": 280.3, "r²SCAN-D4": 277.9, "ωB97M(2)": 294.8, "CCSD(T)": 294.6}, "agreement": "The 5 values agree on its sign. They span 17 kJ/mol, or 6% of ωB97M-V's.", "its_parts_kJ_per_mol": {"ωB97M-V electronic energy": 309.3, "spin–orbit shift": 0.0, "PBE0-D3(BJ) zero-point energy": -18.8, "heating to 298 K": -0.2}, "PBE0-D3(BJ)_entropy_at_298_K_J_per_mol_K": 3, "ωB97M-V_Gibbs_energy_at_1_bar_kJ_per_mol": {"298 K": 289, "500 K": 289, "700 K": 288}, "D3(BJ)_dispersion's_part_of_PBE0's_value_kJ_per_mol": -1.9}, "saddle_in_PBE0-D3(BJ)": {"imaginary_wavenumber_cm⁻¹": 1168, "breaking": [{"bond": "C–H", "length_Å": 1.688, "order": 0.31}, {"bond": "N–C", "length_Å": 1.554, "order": 0.86}], "forming": [{"bond": "N–H", "length_Å": 1.163, "order": 0.54}], "moving_hydrogen's_intrinsic_charge_e": 0.28, "centre's_intrinsic_charge_e": 0.85, "atoms_Å": "Al 0.000 0.000 0.000; H 0.491 -0.879 1.219; H 0.527 1.459 -0.273; C -1.468 -1.071 -3.343; C -0.812 -1.578 -2.100; C 0.680 -1.307 -2.083; N -1.422 -0.615 -1.044; C -2.720 -1.041 -0.499; C -2.611 -2.218 0.452; C -3.378 0.153 0.166; H -1.689 -0.044 -2.022; H -2.325 -1.659 -3.671; H -0.780 -0.913 -4.175; H -1.016 -2.603 -1.778; H 1.158 -1.487 -1.095; H 1.215 -1.974 -2.758; H 0.880 -0.286 -2.428; H -3.327 -1.331 -1.366; H -2.136 -3.080 -0.019; H -2.030 -1.958 1.340; H -3.607 -2.525 0.777; H -4.375 -0.107 0.525; H -3.469 0.988 -0.530; H -2.799 0.489 1.034"}}, "rates": {"method": "Transition-state theory for this one path, with no tunnelling or recrossing. It's capped where the step or its reverse would outrun the collisions of hard spheres 5 Å across. It's the forward rate alone, in the high-pressure limit, so a small molecule at a reactor's pressure can be far slower, and a surface far faster. The rates aren't checked against measurements, and an error of 10 kJ/mol changes one 8-fold at 300 °C. The methods share their entropies, whose error can be tenfold too, and isn't in the spread.", "200 °C": {"log10_of_the_rate_per_s": {"ωB97M-V": -18.9, "PBE0-D3(BJ)": -17.8, "r²SCAN-D4": -17.5, "ωB97M(2)": -19.4, "CCSD(T)": -19.4}, "spread_across_methods_in_powers_of_ten": 1.9, "in_ωB97M-V": {"set_by": "the saddle", "ΔH_kJ_per_mol": 290, "log10_of_the_prefactor_of_exp(−ΔH/RT)_per_s": 13.2}}, "300 °C": {"log10_of_the_rate_per_s": {"ωB97M-V": -13.2, "PBE0-D3(BJ)": -12.3, "r²SCAN-D4": -12.1, "ωB97M(2)": -13.6, "CCSD(T)": -13.6}, "spread_across_methods_in_powers_of_ten": 1.5, "in_ωB97M-V": {"set_by": "the saddle", "ΔH_kJ_per_mol": 291, "log10_of_the_prefactor_of_exp(−ΔH/RT)_per_s": 13.3}}, "400 °C": {"log10_of_the_rate_per_s": {"ωB97M-V": -9.2, "PBE0-D3(BJ)": -8.4, "r²SCAN-D4": -8.2, "ωB97M(2)": -9.6, "CCSD(T)": -9.5}, "spread_across_methods_in_powers_of_ten": 1.3, "in_ωB97M-V": {"set_by": "the saddle", "ΔH_kJ_per_mol": 291, "log10_of_the_prefactor_of_exp(−ΔH/RT)_per_s": 13.3}}}, "species": [{"species": "AlH2(NiPr2)", "name": "(diisopropylamido)dihydridoaluminium", "formula": "C6H16AlN", "spin": "singlet", "starts_relaxed": {"by the learned potential": 32, "by DFT, until clearly higher": 3}, "in_PBE0-D3(BJ)": {"bonds_to_the_centre": [{"ligand": "H", "count": 2, "distances_Å": {"Al–H": 1.583}, "bond_order": 0.92, "relaxed_force_constant_N_per_m": 211, "ligand's_intrinsic_charge_e": -0.23}, {"ligand": "NiPr2", "count": 1, "distances_Å": {"Al–N": 1.776}, "bond_order": 1.0, "relaxed_force_constant_N_per_m": 378, "ligand's_intrinsic_charge_e": -0.32}], "angles_degrees": {"H–Al–H": [124], "H–Al–N": [116, 120]}, "centre's_charge_e": {"intrinsic": 0.77, "Bader": 2.27}, "dipole_moment_D": 1.3, "highest_filled_level_eV": -6.35, "orbital_gap_eV": 5.55, "zero_point_energy_kJ_per_mol": 548.2, "entropy_at_298_K_J_per_mol_K": 423, "strongest_harmonic_infrared_bands_[cm⁻¹,km/mol]": [[588, 168], [775, 252], [1217, 128], [1924, 341], [3119, 119]], "atoms_Å": "Al 0.000 0.000 0.000; H 1.248 0.586 -0.779; H -0.491 0.543 1.403; C -0.757 -0.994 -3.132; C -0.643 -1.979 -1.976; C 0.724 -2.653 -1.968; N -0.936 -1.341 -0.693; C -2.084 -1.871 0.040; C -3.399 -1.673 -0.706; C -1.897 -3.328 0.451; H -1.747 -0.536 -3.152; H -0.583 -1.488 -4.091; H -0.016 -0.197 -3.028; H -1.391 -2.761 -2.140; H 0.791 -3.379 -1.157; H 0.916 -3.168 -2.912; H 1.513 -1.910 -1.827; H -2.149 -1.284 0.963; H -3.552 -0.619 -0.942; H -3.420 -2.236 -1.643; H -4.240 -2.016 -0.100; H -2.740 -3.667 1.055; H -0.984 -3.447 1.036; H -1.830 -3.986 -0.418"}}, {"species": "AlH2(NHiPr)", "name": "dihydrido(isopropylamido)aluminium", "formula": "C3H10AlN", "spin": "singlet", "starts_relaxed": {"by the learned potential": 32, "by DFT, until clearly higher": 2}, "in_PBE0-D3(BJ)": {"bonds_to_the_centre": [{"ligand": "H", "count": 2, "distances_Å": {"Al–H": 1.583}, "bond_order": 0.92, "relaxed_force_constant_N_per_m": 212, "ligand's_intrinsic_charge_e": -0.24}, {"ligand": "NHiPr", "count": 1, "distances_Å": {"Al–N": 1.766}, "bond_order": 1.02, "relaxed_force_constant_N_per_m": 395, "ligand's_intrinsic_charge_e": -0.36}], "angles_degrees": {"H–Al–H": [125], "H–Al–N": [117, 118]}, "centre's_charge_e": {"intrinsic": 0.82, "Bader": 2.28}, "dipole_moment_D": 1.17, "highest_filled_level_eV": -6.9, "orbital_gap_eV": 6.13, "zero_point_energy_kJ_per_mol": 325.9, "entropy_at_298_K_J_per_mol_K": 349, "strongest_harmonic_infrared_bands_[cm⁻¹,km/mol]": [[573, 157], [593, 88], [780, 198], [1200, 83], [1929, 350]], "atoms_Å": "Al 0.000 0.000 0.000; H -1.311 0.464 0.756; H 0.076 -1.202 -1.026; C 2.648 1.693 2.348; C 1.676 2.028 1.225; C 2.129 3.265 0.464; N 1.484 0.897 0.334; H 2.767 2.534 3.035; H 2.302 0.827 2.914; H 3.634 1.455 1.937; H 0.700 2.245 1.676; H 2.242 4.123 1.131; H 1.412 3.524 -0.316; H 3.097 3.084 -0.014; H 2.349 0.639 -0.124"}}, {"species": "propene", "name": "propene", "formula": "C3H6", "smiles": "C=CC", "spin": "singlet"}], "run_times": ["search over shapes, conformers and spins, with the learned potential OrbMol-v2, 3 runs (9 to 24 atoms): 18 to 162 s each on 4 vCPUs (AMD EPYC, Intel Xeon).", "PBE0-D3(BJ) relaxations and vibrations, in the DFT code (24 atoms): 232 s on 8 vCPUs (AMD EPYC).", "single points in four functionals, with PBE0's charges and bond orders, in the DFT code, 2 runs (24 atoms): 123 to 148 s each on 8 vCPUs (AMD EPYC).", "PBE0-D3(BJ) relaxations and vibrations, in the DFT code, 2 runs (9 to 15 atoms): 12 to 176 s each on 4 vCPUs (AMD EPYC).", "single points in four functionals, with PBE0's charges and bond orders, in the DFT code, 2 runs (9 to 15 atoms): 27 to 124 s each on 4 vCPUs (AMD EPYC).", "CCSD(T) in a triple-zeta basis, and MP2 in a quadruple-zeta one, in the DFT code, 2 runs (24 atoms): 315 to 406 s each on 32 vCPUs (AMD EPYC, Intel Xeon).", "CCSD(T) in a triple-zeta basis, and MP2 in a quadruple-zeta one, in the DFT code (15 atoms): 49 s on 16 vCPUs (Intel Xeon).", "CCSD(T) in a triple-zeta basis, and MP2 in a quadruple-zeta one, in the DFT code (9 atoms): 7 s on 8 vCPUs (AMD EPYC).", "search for the saddle point, with the learned potential OrbMol-v2 (24 atoms): 666 s on 4 vCPUs (AMD EPYC).", "PBE0-D3(BJ) saddle search and vibrations, in the DFT code (24 atoms): 102 s on 8 vCPUs (AMD EPYC)."]}